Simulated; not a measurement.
{"formula": "Li2SrOs2O7", "space_group": "I4/mmm", "property": "band gap", "method": {"name": "HSE06, without phonons or spin–orbit coupling", "program": "dft", "known_error": "In our one test on a magnet of a 4d or 5d metal HSE06's gap was about 2 eV wider than the measured one, and in 44 magnetic insulators of 3d metals it missed by 0.7 eV on average."}, "notes": ["Whether the gap is direct is judged in the zone of the magnetic cell, which is twice as large as the crystal's primitive cell and folds its bands.", "Spin–orbit coupling, which is left out, may change this gap.", "The remaining notes are on the crystal's structure and ground state.", "The magnetic orders were compared without spin–orbit coupling, which is strong on Os, and can change which is lowest.", "r²SCAN can choose the wrong magnetic order, or give one to a crystal that really has none."], "structure": {"cell": {"a": 3.859, "c": 17.935}, "sites": [["Li", "4d", 0, 0.5, 0.25], ["Sr", "2a", 0, 0, 0], ["Os", "4e", 0, 0, 0.3856], ["O", "2b", 0, 0, 0.5], ["O", "4e", 0, 0, 0.281], ["O", "8g", 0, 0.5, 0.108]], "relaxed_in": "r²SCAN", "starting_structure": "a calculated one, made by putting other elements into a structure from the Materials Project or the Crystallography Open Database and relaxing it with the learned potential PET-OMat"}, "values": {"band_gap_eV": 2.03, "gap_type": "indirect", "least_direct_gap_eV": 2.38, "band_gap_with_spin_orbit_eV": null}, "ground_state": {"method": "r²SCAN", "program": "dft", "energy_above_hull_meV_per_atom": 32, "band_gap_eV": 0.76, "band_gap_with_spin_orbit_eV": 0.62, "magnetic_order": "antiferromagnetic"}, "notes_on_the_results": {"notes": ["HSE06 with spin–orbit coupling isn't set up here for magnets. The change that the coupling makes in r²SCAN would leave a gap of 1.89 eV, but what it does to this partly filled shell there needn't hold in HSE06."]}, "run_times": {"this_property": ["HSE06 single point with band energies (24 atoms, 36 k-points, bands at 8 k-points, spin-polarised): 83 s on 16 vCPUs (Intel Xeon)."]}}